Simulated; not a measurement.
{"formula": "Pu2O3", "space_group": "P-3m1", "property": "refractive index and optical absorption", "method": {"name": "r²SCAN by independent particles, moved to HSE06's gap, without excitons, local fields, phonons or spin–orbit coupling", "program": "dft", "known_error": "We have no test on magnets, and in our tests on 54 other crystals with direct gaps over 1.2 eV, it missed the refractive index measured below the gap by 3% on average."}, "notes": ["Spin–orbit coupling, which is left out, splits a partly filled f shell, and may change the gap and this spectrum markedly.", "The onsets share the error of HSE06's gap. We have no test on such magnets, and in our tests on four magnetic dioxides of actinides HSE06 missed the measured gap by 0.3 eV on average.", "The remaining notes are on the crystal's structure and ground state.", "A real form can lie above another if it is made at high pressure or temperature. DFT can also misrank two forms, as r²SCAN puts rutile above anatase, and hcp Co above bcc.", "A partly filled 5f shell has several states in r²SCAN, and a calculation can end in one that is up to 0.1 eV per atom above the lowest, with another gap and another ranking of the magnetic orders.", "r²SCAN puts the filled 5f levels of plutonium too high and the empty ones too low, so the real gap may be much wider than r²SCAN's, as it was by 1.5 to 2 eV in our tests of three dioxides.", "r²SCAN can choose the wrong magnetic order, or give one to a crystal that really has none."], "caution": "Some of these results are doubtful; see the notes after them.", "structure": {"cell": {"a": 3.825, "c": 5.885}, "sites": [["Pu", "2d", "1/3", "2/3", 0.2408], ["O", "1a", 0, 0, 0], ["O", "2d", "1/3", "2/3", 0.6453]], "relaxed_in": "r²SCAN", "starting_structure": "a measured one from the Crystallography Open Database"}, "values": {"refractive_index_at_long_wavelengths": 2.66, "electronic_permittivity": 7.08, "refractive_index_at_589_nm": 3.37, "refractive_index_at_589_nm_by_polarisation": {"across c": 3.32, "along c": 3.48}, "birefringence_at_long_wavelengths": 0.077, "birefringence_at_589_nm": 0.163, "abbe_number": null, "onset_of_direct_absorption_at_1_per_μm_eV": 2.25, "onset_above_band_gap_eV": 0.08, "onset_of_direct_absorption_at_10_per_μm_eV": 2.31, "direct_absorption_at_589_nm_per_μm": 0, "efficiency_of_an_ideal_solar_cell_0.5_μm_thick_by_direct_absorption_percent": 16.7}, "measured": ["Measured on Pu2O3 (phase not stated): refractive index 2.44 (at 671 nm)."], "ground_state": {"method": "r²SCAN", "program": "dft", "energy_above_hull_meV_per_atom": 54, "magnetic_order": "ferromagnetic", "kind_of_order_is_decided_in_this_method": false}, "notes_on_the_results": {"notes": ["Every transition is moved up by 1.92 eV, which makes the least direct gap 2.25 eV, as in HSE06. The band gap in HSE06 is 2.17 eV, and without phonons nothing is absorbed between the two. The calculated cell, of 20 atoms, is nearly 4 copies of a smaller one, whose bands it folds together, so the least direct gap here may be an indirect gap of that smaller cell.", "The transition across r²SCAN's least direct gap is weak: its Kane energy 2|p|²/m is 0.04 eV, as a mean over polarisations (0.04 across c and 0.03 along c). That is summed over the 2 transitions within about 0.03 eV of the lowest. No transition at that point up to 3.0 eV higher has a mean Kane energy of 1 eV. But absorption is strong just above that gap, so the transition across the least direct gap doesn't describe the edge.", "The polarisations' onsets lie close together: their spread, from where one reaches 1 per μm to where all do, is 0.03 eV.", "Up to 9 eV, the mean ε₂, smoothed by 0.1 eV, has peaks of 11 at 2.7 eV and 2.6 at 5.6 eV.", "The mean index rises by 0.4589 from 656 to 486 nm, for an Abbe number of 5.2, which doesn't count, since the crystal absorbs at or near those wavelengths.", "Sunlight (AM1.5G) offers 11.1 mA/cm² above the band gap of 2.17 eV, of which a film 500 nm thick on a mirror, with no reflection at its front, absorbs 9.7 by direct transitions. With only the radiative loss of a perfect absorber with that gap, a film's efficiency would be 16.7%. That is as uncertain as the absorption near the edge.", "The shift exceeds the gap that it corrects, so the strength of the absorption near the edge is uncertain. Where that absorption is strong, the index is uncertain too, even at long wavelengths. In a magnet one shift for all transitions is crude, and those within an ion's own shell, which colour many such crystals, are missing. Its magnetic order, with its orbitals, has less symmetry than the given structure, and so adds to any difference between polarisations. Domains, or warmth, would average that part out. With Pu, spin–orbit coupling could lower the edge by anything from almost nothing to about 1.2 eV, and no value from this spectrum is corrected for that. If p, d or f levels of Pu form a band edge, spin–orbit coupling mixes them, which can brighten a weak or forbidden transition, though not one that parity forbids. r²SCAN misplaces the f levels of Pu, so the transitions from or to them are unreliable.", "The order of its spins splits polarisations that the given structure makes alike, so the spread of the onsets is unsure, and the birefringence may owe something to that order.", "The remaining notes are on the crystal's structure and ground state.", "The crystal lies 54 meV per atom above another structure of this formula, one from the Materials Project in space group Ia-3.", "The ground state's moments on plutonium are the spins alone, without the orbital moments that spin–orbit coupling brings. The real moments on plutonium, and their order, may be quite different, or they may vanish.", "A distortion to a lower symmetry strains the crystal by up to 0.4% and shifts atoms by up to 0.03 Å, which is averaged out in the structure that is given."]}, "run_times": {"this_property": ["HSE06 single point with band energies, 2 runs (20 atoms, 36 k-points, bands at 5 k-points, spin-polarised): 14 to 69 min each on 16 vCPUs (AMD EPYC).", "PBEsol+U single point, 2 runs (20 atoms, 15 k-points, spin-polarised): 48 to 56 s each on 4 vCPUs (AMD EPYC).", "PBEsol+U search for the lowest filling of the orbitals (20 atoms, 15 k-points, spin-polarised, light settings): 6.6 min on 4 vCPUs (AMD EPYC).", "r²SCAN single point with independent-particle optics, 2 runs (20 atoms, 576 k-points, spin-polarised): 8.0 min (1 k-point for the optics, 120 empty bands) and 3.6 h (159 empty bands, k·p interpolation between the k-points) on 16 vCPUs (AMD EPYC).", "Together these used 83 vCPU-hours."]}}